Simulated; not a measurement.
{"formula": "ZnSc2O4", "space_group": "Fd-3m", "property": "phonon spectrum", "method": {"name": "harmonic phonons by finite displacements in r²SCAN", "program": "The DFT code for the forces and phonopy 4.13 for the interpolation, with our own scripts for the force constants and sums", "known_error": "In our tests of r²SCAN on insulators without moments, the highest optical frequency at Γ, without any longitudinal shift, was typically 1.3% from the measured one (91 crystals) and the entropy at 298 K 1.2% (62), with nine in ten within about 6 and 4%, but one soft polar mode was 30% too low."}, "notes": ["The force constants are from frozen waves at 6 distinct wavevectors, on a superlattice that is at least 17 Å across.", "The LO–TO splitting is from Born charges and ε∞ found by perturbation theory with r²SCAN.", "The optical frequencies at Γ are without the shift of the longitudinal modes.", "The sums over the modes are given whether or not the crystal survives to each temperature, and leave out anharmonicity and thermal expansion.", "An instability between the calculated wavevectors could be missed, as could a weak one to a uniform strain.", "The Debye temperature is that of a Debye spectrum with the same mean frequency, and can lie far from the usual one, which rests on the sound waves.", "The dispersion's lines are in the reciprocal axes of the conventional cell, and run from Γ up to the wave that doubles the primitive cell. A point with * is interpolated, which is least sure for the lowest branches, and can make a real mode imaginary. At ζ = 0 the longitudinal modes have their shift for that direction.", "The remaining notes are on the crystal's structure and ground state.", "The gap in r²SCAN is typically 20 to 30% too narrow, by our tests."], "structure": {"origin_choice": 2, "cell": {"a": 8.727}, "sites": [["Zn", "8a", 0.125, 0.125, 0.125], ["Sc", "16d", 0.5, 0.5, 0.5], ["O", "32e", 0.2587, 0.2587, 0.2587]], "relaxed_in": "r²SCAN", "starting_structure": "a calculated one from the Open Quantum Materials Database"}, "values": {"has_imaginary_modes": false, "highest_frequency_cm-1": 674, "optical_frequencies_at_gamma_cm-1": [117, 117, 117, 170, 170, 170, 179, 179, 179, 271, 271, 333, 333, 333, 365, 365, 365, 372, 372, 372, 373, 373, 373, 387, 387, 429, 429, 429, 456, 456, 495, 495, 495, 518, 566, 566, 566, 588, 633], "highest_longitudinal_frequency_at_gamma_cm-1": 674, "frequencies_at_zone_boundary_cm-1": {"L": [100, 100, 108, 126, 126, 150, 165, 165, 175, 236, 236, 251, 251, 255, 326, 341, 341, 352, 353, 353, 372, 372, 386, 394, 394, 398, 398, 415, 415, 448, 459, 459, 476, 486, 492, 492, 549, 549, 582, 586, 628, 666], "X": [121, 121, 123, 123, 156, 156, 157, 157, 213, 213, 263, 263, 265, 265, 293, 293, 348, 348, 374, 374, 388, 388, 393, 393, 402, 402, 410, 410, 420, 420, 456, 456, 476, 476, 504, 504, 554, 554, 599, 599, 610, 610]}, "dispersion_cm-1": {"(ζ, 0, 0)": {"ζ = 0": [0, 0, 0, 117, 117, 117, 170, 170, 170, 179, 179, 185, 271, 271, 333, 333, 365, 365, 365, 370, 372, 372, 373, 373, 373, 387, 387, 429, 429, 429, 456, 456, 460, 495, 495, 518, 566, 566, 566, 588, 633, 674], "ζ = 1/2": [79, 79, 129, 129, 133, 152, 153, 165, 165, 194, 202, 202, 256, 287, 333, 333, 354, 354, 371, 373, 373, 374, 376, 390, 390, 394, 395, 420, 437, 437, 446, 466, 475, 483, 483, 487, 564, 564, 574, 594, 625, 654], "ζ = 1": [121, 121, 123, 123, 156, 156, 157, 157, 213, 213, 263, 263, 265, 265, 293, 293, 348, 348, 374, 374, 388, 388, 393, 393, 402, 402, 410, 410, 420, 420, 456, 456, 476, 476, 504, 504, 554, 554, 599, 599, 610, 610]}, "(ζ, ζ, 0)": {"ζ = 0": [0, 0, 0, 117, 117, 117, 170, 170, 170, 179, 179, 185, 271, 271, 333, 333, 365, 365, 365, 370, 372, 372, 373, 373, 373, 387, 387, 429, 429, 429, 456, 456, 460, 495, 495, 518, 566, 566, 566, 588, 633, 674], "ζ = 1/2": [94, 110, 131, 132, 141, 150, 157, 171, 185, 191, 208, 240, 254, 281, 328, 340, 349, 358, 363, 365, 371, 377, 381, 387, 390, 401, 403, 411, 424, 443, 446, 469, 477, 481, 488, 492, 549, 554, 577, 604, 621, 654], "ζ = 1": [121, 121, 123, 123, 156, 156, 157, 157, 213, 213, 263, 263, 265, 265, 293, 293, 348, 348, 374, 374, 388, 388, 393, 393, 402, 402, 410, 410, 420, 420, 456, 456, 476, 476, 504, 504, 554, 554, 599, 599, 610, 610]}, "(ζ, ζ, ζ)": {"ζ = 0": [0, 0, 0, 117, 117, 117, 170, 170, 170, 179, 179, 185, 271, 271, 333, 333, 365, 365, 365, 370, 372, 372, 373, 373, 373, 387, 387, 429, 429, 429, 456, 456, 460, 495, 495, 518, 566, 566, 566, 588, 633, 674], "ζ = 1/4*": [63, 63, 113, 124, 137, 137, 161, 165, 165, 191, 191, 205, 272, 272, 336, 336, 356, 360, 360, 361, 373, 373, 381, 384, 384, 393, 393, 421, 421, 444, 462, 462, 466, 486, 486, 494, 561, 561, 572, 594, 628, 671], "ζ = 1/2": [100, 100, 108, 126, 126, 150, 165, 165, 175, 236, 236, 251, 251, 255, 326, 341, 341, 352, 353, 353, 372, 372, 386, 394, 394, 398, 398, 415, 415, 448, 459, 459, 476, 486, 492, 492, 549, 549, 582, 586, 628, 666]}}, "density_of_states": {"bin_width_cm-1": 40, "percent_of_modes": [0, 1, 4, 11, 7, 4, 6, 2, 8, 18, 9, 9, 6, 4, 4, 4, 2]}, "mean_frequency_cm-1": 356, "mean_frequency_by_element_cm-1": {"Zn": 167, "Sc": 295, "O": 433}, "debye_temperature_of_the_mean_frequency_K": 683, "widest_gap_cm-1": 26, "branch_groups": [{"branches": 36, "range_cm-1": [0, 518], "kinetic_energy_percent": {"O": 52, "Sc": 31, "Zn": 17}}, {"branches": 6, "range_cm-1": [544, 674], "kinetic_energy_percent": {"O": 88, "Sc": 12}}], "zero_point_energy_meV_per_atom": 66.2, "vibrational_free_energy_meV_per_atom": {"50 K": 66, "100 K": 65, "200 K": 58, "298 K": 43, "600 K": -37, "1000 K": -200}, "vibrational_entropy_J_per_K_mol_atoms": {"50 K": 0.7, "100 K": 3.4, "200 K": 10.7, "298 K": 17.6, "600 K": 32.7, "1000 K": 44.9}, "isochoric_heat_capacity_J_per_K_mol_atoms": {"50 K": 1.9, "100 K": 6.6, "200 K": 14.9, "298 K": 19.2, "600 K": 23.3, "1000 K": 24.3}, "isochoric_specific_heat_at_298_K_J_per_g_K": 0.614, "mean_on_site_force_constant_N_per_m": {"Zn": 125, "Sc": 281, "O": 189}, "rms_displacement_along_one_axis_at_298_K_Å": {"Zn": 0.075, "Sc": 0.067, "O": 0.07}, "rms_displacement_along_one_axis_at_0_K_Å": {"Zn": 0.042, "Sc": 0.041, "O": 0.052}}, "ground_state": {"method": "r²SCAN", "program": "dft", "energy_above_hull_meV_per_atom": 41, "magnetic_order": "none"}, "notes_on_the_results": {"notes": ["The zone's boundary is listed only where a wave doubles the cell. The softest mode there has 50% of its kinetic energy on Sc, 27% on Zn and 23% on O, and moves the atoms mostly across the wavevector. Sc moves furthest."]}, "run_times": {"this_property": ["r²SCAN single point, 5 runs (14 atoms, 4×4×4 k-mesh): 7 to 19 s each on 4 vCPUs (AMD EPYC), summing to 74 s.", "r²SCAN single point, 24 runs: from 12 s (28 atoms, 32 k-points) to 30 s (56 atoms, 16 k-points) on 16 vCPUs (AMD EPYC), summing to 8.2 min.", "r²SCAN DFPT permittivity and Born charges with their ground state (14 atoms, 4×4×4 k-mesh, further k-points of its own for the field's response): 38 s on 4 vCPUs (AMD EPYC 7R43).", "phonopy, phonon spectrum and thermal properties from given force constants (14 atoms): 3 s on 4 vCPUs (AMD EPYC).", "phonopy, phonon density of states from given force constants (14 atoms): 3 s on 4 vCPUs (AMD EPYC).", "phonopy, phonon dispersion from given force constants (14 atoms): 3 s on 4 vCPUs (AMD EPYC).", "Together these used 2.3 vCPU-hours."]}}